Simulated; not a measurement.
{"formula": "SrLaPS", "space_group": "R3m", "property": "electronic permittivity and Born charges", "method": {"name": "HSE06 perturbation theory, with the ions held, on the structure from r²SCAN+rVV10", "program": "dft", "known_error": "In our tests of HSE06 on 19 crystals without moments, the electronic permittivity was typically 2% from the measured one, and at worst 35% too low."}, "notes": ["The indices and the reflectance, at normal incidence, hold well below the gap and above the vibrations, and the polarisability is by Clausius and Mossotti's relation. A single permittivity is a mean over directions, and the single index and the reflectance follow from the mean electronic permittivity. The principal indices are listed lowest first, and the birefringence is their spread.", "Tensors have x along a and y in the plane of a and b, and a Born tensor is that of the atom at its site's listed position, with a row for each direction of the field.", "The structure's stability wasn't tested in HSE06.", "The remaining notes are on the crystal's structure and ground state.", "The gap in r²SCAN+rVV10 is typically 20 to 30% too narrow, by our tests."], "caution": "Some of these results are doubtful; see the notes after them.", "values": {"electronic_permittivity": 6.86, "refractive_index": 2.62, "principal_refractive_indices": [2.488, 2.683, 2.683], "birefringence": 0.195, "reflectance_below_the_gap": 0.2, "electronic_polarisability_Å3_per_formula_unit": 17.5, "electronic_permittivity_tensor": [[7.2, 0, 0], [0, 7.2, 0], [0, 0, 6.19]], "born_charges_e": [{"site": "Sr", "mean": 2.51, "tensor": [[2.3, 0, 0], [0, 2.3, 0], [0, 0, 2.92]]}, {"site": "La", "mean": 3.87, "tensor": [[4.37, 0, 0], [0, 4.37, 0], [0, 0, 2.85]]}, {"site": "P", "mean": -3.5, "tensor": [[-3.84, 0, 0], [0, -3.84, 0], [0, 0, -2.82]]}, {"site": "S", "mean": -2.88, "tensor": [[-2.84, 0, 0], [0, -2.84, 0], [0, 0, -2.95]]}]}, "structure": {"cell": {"a": 4.286, "c": 20.951}, "sites": [["Sr", "3a", 0, 0, 0], ["La", "3a", 0, 0, 0.4956], ["P", "3a", 0, 0, 0.7546], ["S", "3a", 0, 0, 0.2467]], "relaxed_in": "r²SCAN+rVV10", "starting_structure": "a calculated one from the Alexandria database"}, "ground_state": {"method": "r²SCAN+rVV10", "program": "dft", "energy_above_hull_meV_per_atom": 67, "magnetic_order": "none"}, "notes_on_the_results": {"notes": ["Where the gap without exact exchange is narrow or closed, as it is here, HSE06's electronic permittivity can be far off."]}, "run_times": {"this_property": ["HSE06 single point (4 atoms, 108 k-points): 10 s on 16 vCPUs (Intel Xeon).", "HSE06 DFPT permittivity and Born charges with their ground state (4 atoms, 108 k-points, further k-points of its own for the field's response): 61 s on 16 vCPUs (AMD EPYC).", "Together these used 19 vCPU-minutes."]}}